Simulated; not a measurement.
{"formula": "Tl2CdGeSe4", "space_group": "I-42m", "property": "spin–orbit splittings at the band edges", "method": {"name": "r²SCAN with spin–orbit coupling", "program": "dft", "known_error": "In our tests on 11 semiconductors with no atom heavier than tellurium, r²SCAN's split-off energies were typically 5% under the measured ones (in Carrier and Wei, arXiv:cond-mat/0403409), while its gaps are usually too narrow, and its spin splittings have had only one test against measurement (Sakano et al., arXiv:1205.3005)."}, "notes": ["The bands, and so the gap, were made self-consistent with spin–orbit coupling, with no atom moved.", "Coordinates of k are in the reciprocal axes of the conventional cell.", "The remaining notes are on the crystal's structure and ground state.", "Without spin–orbit coupling, a narrow gap in r²SCAN+rVV10 of a compound of Sb, Te, Hg or Tl can be too wide as well as too narrow.", "With spin–orbit coupling a gap in r²SCAN+rVV10 is usually too narrow, so it needn't be nearer the real one than the gap without."], "structure": {"cell": {"a": 7.993, "c": 6.744}, "sites": [["Tl", "4c", 0, 0.5, 0], ["Cd", "2a", 0, 0, 0], ["Ge", "2b", 0, 0, 0.5], ["Se", "8i", 0.1664, 0.1664, 0.283]], "relaxed_in": "r²SCAN+rVV10", "starting_structure": "a calculated one, made by putting other elements into a structure from the Materials Project or the Crystallography Open Database and relaxing it with the learned potential PET-OMat"}, "values": {"r²SCAN_gap_without_the_coupling_eV": 0.95, "r²SCAN_gap_with_the_coupling_eV": 0.72, "valence_top_at": "zone-boundary point k = (1, 0, 0)", "conduction_bottom_at": "zone-boundary point k = (1, 0, 0)", "valence_spin_splitting_meV": 0, "valence_spin_splitting_coefficient_α_eV_Å": "under 0.05", "conduction_spin_splitting_meV": 0, "conduction_spin_splitting_coefficient_α_eV_Å": "under 0.05"}, "measured": ["Measured: band gap 1.52 eV (polycrystal, 300 K, optical absorption).", "Measured: band gap 1.71 eV (tetragonal)."], "ground_state": {"method": "r²SCAN+rVV10", "program": "dft", "energy_above_hull_meV_per_atom": 0, "magnetic_order": "none"}, "notes_on_the_results": {"notes": ["Without the coupling, neither edge is a threefold level that lies clear of the other bands, so no split-off energy is given.", "Spins at the valence edge: the band's two branches lie within 1 meV of each other. Near the zone-boundary point k = (1, 0, 0) they have no splitting that is linear in k, or one with a coefficient under 0.05 eV Å.", "Spins at the conduction edge: the band's two branches lie within 1 meV of each other. Near the zone-boundary point k = (1, 0, 0) they have no splitting that is linear in k, or one with a coefficient under 0.05 eV Å. The fit gives about 0.041, which is too small to be resolved here."]}, "run_times": {"this_property": ["r²SCAN single point, 2 runs (8 atoms): 7 s (45 k-points) and 21 s (192 k-points) on 4 vCPUs (Intel Xeon).", "r²SCAN single point with band energies, 2 runs (8 atoms, 5×5×5 k-mesh): 17 s (bands at 3 k-points) and 36 s (bands at 59 k-points) on 4 vCPUs (Intel Xeon).", "r²SCAN+SOC single point with band energies (8 atoms, 4×4×4 k-mesh, with a search for the band edges over many further k-points): 31 s on 16 vCPUs (Intel Xeon).", "Together these used 14 vCPU-minutes."]}}